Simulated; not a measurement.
{"series": "Sr through openings in monolayer 1T-TiS₂", "what_changes": "the opening", "about": "These values are gathered from the members' own records, and the series may have further members that aren't given here. A pair of members is compared in the methods that have both. The methods disagree on it if two put it in opposite orders, each by more than any stated margin, and it's otherwise too close to tell if one is within that margin. Signs are counted likewise. A percentage is null where the mean size is within the margin. Agreement between methods doesn't show that they're right.", "quantities": [{"quantity": "the barrier for one neutral atom to pass through, from where it lands on the upper face (0 where it falls into the opening; a low one can hide a deep trap, as it leaves out the energy to get away), in eV", "methods_and_checks": ["Plane-wave PAW DFT in our DFT code, on a neutral, free-standing sheet. r²SCAN+rVV10 (in TaS₂ and NbS₂, rev-vdW-DF2) relaxed the minima and paths, which the learned potential PET-MAD-S 1.6 proposed, and the other functionals are single points at its structures. The barriers are unchecked, as we found no measured one for a metal's passage through a known opening. Against related measurements, mostly on supported sheets or bulk crystals, r²SCAN+rVV10 missed two of our marks. Taking a top under the free atom's energy plus 0.3 eV as passable, it gave 4 of 5 reported outcomes (3 of them inferred with DFT's help), but not the only one that was blocked, Au at bilayer silica. For K on graphene it gave a binding 46% (0.46 eV) stronger, and a height just over 7% lower, than those on graphite, against marks of 25% and 7%. It met our marks on 6 bond lengths in graphene's holes (1.2% off on average; 4 are EXAFS fits of N-doped carbon powders) and on adatoms' sites and magnetism (5 of 6 right, but not Co's site). The search can miss a lower path or minimum. A second one, with other random starts and twice the effort, moved 5 of 58 random cases' barriers by over 0.1 eV: one down by 0.4 eV (53%), and four up by 8 to 14%. Another learned potential led DFT to a barrier over 0.1 eV lower in 2 of 27 (by 4 to 5%), and to such a deeper minimum in 1 of 28 (by 7% of its binding). Cells about twice as large moved 10 barriers by 0.05 eV on average (1.5% of their mean, but 45% of the smallest), and their binding energies by up to 7%, though the cases that depend most on the k-mesh weren't among them. In 4 cases VASP, on the same structures, differed by up to 0.02 eV in the barrier (at most 8%) and up to 0.13 eV in the binding energy (29% of that one)."], "members": [{"member": "no defect", "r²SCAN+rVV10": 5.24, "HSE06+rVV10": 4.92, "rev-vdW-DF2": 4.97, "RPBE": 4.54}, {"member": "one S vacancy in the upper face", "r²SCAN+rVV10": 3.19, "HSE06+rVV10": 2.86, "rev-vdW-DF2": 2.9, "RPBE": 3.0}]}, {"quantity": "the atom's binding energy in the deepest minimum that was found at the opening with the sheet's atoms in their places, from the free atom (positive where it binds), in eV", "methods_and_checks": ["Plane-wave PAW DFT in our DFT code, on a neutral, free-standing sheet. r²SCAN+rVV10 (in TaS₂ and NbS₂, rev-vdW-DF2) relaxed the minima and paths, which the learned potential PET-MAD-S 1.6 proposed, and the other functionals are single points at its structures. The barriers are unchecked, as we found no measured one for a metal's passage through a known opening. Against related measurements, mostly on supported sheets or bulk crystals, r²SCAN+rVV10 missed two of our marks. Taking a top under the free atom's energy plus 0.3 eV as passable, it gave 4 of 5 reported outcomes (3 of them inferred with DFT's help), but not the only one that was blocked, Au at bilayer silica. For K on graphene it gave a binding 46% (0.46 eV) stronger, and a height just over 7% lower, than those on graphite, against marks of 25% and 7%. It met our marks on 6 bond lengths in graphene's holes (1.2% off on average; 4 are EXAFS fits of N-doped carbon powders) and on adatoms' sites and magnetism (5 of 6 right, but not Co's site). The search can miss a lower path or minimum. A second one, with other random starts and twice the effort, moved 5 of 58 random cases' barriers by over 0.1 eV: one down by 0.4 eV (53%), and four up by 8 to 14%. Another learned potential led DFT to a barrier over 0.1 eV lower in 2 of 27 (by 4 to 5%), and to such a deeper minimum in 1 of 28 (by 7% of its binding). Cells about twice as large moved 10 barriers by 0.05 eV on average (1.5% of their mean, but 45% of the smallest), and their binding energies by up to 7%, though the cases that depend most on the k-mesh weren't among them. In 4 cases VASP, on the same structures, differed by up to 0.02 eV in the barrier (at most 8%) and up to 0.13 eV in the binding energy (29% of that one)."], "members": [{"member": "no defect", "r²SCAN+rVV10": 4.99, "HSE06+rVV10": 4.42, "rev-vdW-DF2": 4.51, "RPBE": 4.03}, {"member": "one S vacancy in the upper face", "r²SCAN+rVV10": 4.75, "HSE06+rVV10": 4.4, "rev-vdW-DF2": 4.2, "RPBE": 3.77}]}]}